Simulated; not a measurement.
{"formula": "TiNb4Al", "space_group": "P2_1/m", "property": "plasma frequency and Fermi velocity", "method": {"name": "r²SCAN", "program": "The DFT code and BoltzTraP2 26.3.1", "known_error": "In our tests on 28 metals, its plasma frequencies missed the measured ones by 13% in the median and were mostly too high, most of all in the magnets Fe and FeSn, at 1.7 and 2.6 times the measured."}, "notes": ["BoltzTraP2 interpolated the bands from 5598 irreducible k-points. The sums over the Fermi surface are at 300 K, without spin–orbit coupling. The plasma frequency is Drude's, unscreened. All electrons are taken to have one mean free path λ, which isn't calculated. Correlations that make electrons heavier are left out."], "values": {"plasma_frequency_eV": 3.57, "rms_fermi_velocity_1e5_m_per_s": 2.91, "resistivity_times_mean_free_path_1e-16_ohm_m2": 12.2, "lowest_plasma_frequency_eV": 3.4, "highest_plasma_frequency_eV": 3.78, "resistivity_times_mean_free_path_along_best_axis_1e-16_ohm_m2": 11.7, "resistivity_times_mean_free_path_along_worst_axis_1e-16_ohm_m2": 12.9}, "structure": {"cell": {"a": 5.575, "b": 4.628, "c": 8.598, "beta": 109.03}, "sites": [["Ti", "2e", 0.1238, 0.25, 0.2458], ["Nb", "2e", 0.2758, 0.25, 0.9233], ["Nb", "2e", 0.4792, 0.25, 0.5792], ["Nb", "2e", 0.7741, 0.25, 0.9116], ["Nb", "2e", 0.979, 0.25, 0.586], ["Al", "2e", 0.6292, 0.25, 0.2536]], "relaxed_in": "r²SCAN", "starting_structure": "a calculated one from the Alexandria database"}, "ground_state": {"method": "r²SCAN", "program": "dft", "energy_above_hull_meV_per_atom": 84, "magnetic_order": "none"}, "notes_on_the_results": {"notes": ["The plasma frequency is 3.78 eV at 4° from a, 3.53 at 4° from the normal to the ab plane and 3.40 along b, with a root mean square of 3.57. On their own k-mesh, these sums have 1.01 states per eV and atom at the Fermi level.", "The resistivity times λ is 11.7 × 10⁻¹⁶ Ω m² along a, 12.0 normal to the ab plane and 12.9 along b, with a harmonic mean of 12.2."]}, "run_times": {"this_property": ["r²SCAN single point with band energies, 14 runs (12 atoms, 240 k-points): from 11 s (bands at 104 k-points) to 36 s (bands at 1,120 k-points) on 16 vCPUs (AMD EPYC), summing to 5.7 min.", "BoltzTraP2, band interpolation and Boltzmann transport, 4 runs (12 atoms, 9 bands): from 3 s (104 irreducible k-points) to 19 s (1,940 irreducible k-points) on 4 vCPUs (Intel Xeon), summing to 32 s.", "BoltzTraP2, band interpolation and Boltzmann transport (12 atoms, 9 bands, 5,598 irreducible k-points): 73 s on 32 vCPUs (Intel Xeon).", "Together these used 2.2 vCPU-hours."]}}